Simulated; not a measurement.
{"formula": "Y2ZnTiO6", "space_group": "P2_1/c", "property": "electric field gradients and quadrupole couplings", "method": {"name": "r²SCAN", "program": "dft", "known_error": "In our tests on 74 crystals, 83 quadrupole couplings of various elements lay typically 10% from the measured ones, and within 25% four times in five, though small ones can be far off."}, "notes": ["The gradients are for atoms at rest. Vzz is the tensor's principal value of largest size. A coupling is the size of eQVzz/h, for the isotope's tabulated quadrupole moment Q (Stone, IAEA, INDC(NDS)-0833, 2021). A site's number counts its element's sites in the structure's order.", "The remaining notes are on the crystal's structure and ground state.", "In a wide-gap oxide of Ti, V, Nb, Ta, Mo or W, the gap in r²SCAN is typically 0 to 15% below the measured edge of absorption, by our tests."], "caution": "Some of these results are doubtful; see the notes after them.", "structure": {"cell": {"a": 5.293, "b": 5.632, "c": 9.241, "beta": 124.3}, "sites": [["Y", "4e", 0.2281, 0.0705, 0.7477], ["Zn", "2a", 0, 0, 0], ["Ti", "2d", 0.5, 0, 0.5], ["O", "4e", 0.1444, 0.1843, 0.4441], ["O", "4e", 0.256, 0.7053, 0.4364], ["O", "4e", 0.3753, 0.0446, 0.258]], "relaxed_in": "r²SCAN", "starting_structure": "a calculated one from the Open Quantum Materials Database"}, "values": {"sites": {"Y": {"Vzz_1e21_V_per_m2": -8.11, "asymmetry": 0.56}, "Zn": {"Vzz_1e21_V_per_m2": 1.06, "asymmetry": 0.51, "Vzz_axis": "at 75° to its shortest bond (to O)", "isotope": "67Zn", "quadrupole_coupling_size_MHz": 3.13, "highest_NQR_line_MHz": 0.898}, "Ti": {"Vzz_1e21_V_per_m2": 1.41, "asymmetry": 0.89, "isotope": "49Ti", "quadrupole_coupling_size_MHz": 8.41, "highest_NQR_line_MHz": 1.65}, "O1": {"Vzz_1e21_V_per_m2": -2.55, "asymmetry": 0.52, "isotope": "17O", "quadrupole_coupling_size_MHz": 1.58, "highest_NQR_line_MHz": 0.453}, "O2": {"Vzz_1e21_V_per_m2": -2.57, "asymmetry": 0.84, "isotope": "17O", "quadrupole_coupling_size_MHz": 1.59, "highest_NQR_line_MHz": 0.432}, "O3": {"Vzz_1e21_V_per_m2": 2.54, "asymmetry": 0.44, "isotope": "17O", "quadrupole_coupling_size_MHz": 1.57, "highest_NQR_line_MHz": 0.455}}}, "ground_state": {"method": "r²SCAN", "program": "dft", "energy_above_hull_meV_per_atom": 24, "magnetic_order": "none"}, "notes_on_the_results": {"notes": ["Where the asymmetry is near 1, Vzz's sign and axis say little."]}, "run_times": {"this_property": ["r²SCAN single point with electric field gradients (20 atoms, 180 k-points): 8 s on 16 vCPUs (AMD EPYC)."]}}